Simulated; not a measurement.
{"formula": "Hg(NH2)Cl", "space_group": "Pmma", "property": "Seebeck coefficient against doping and temperature", "of": {"carriers": "electrons"}, "method": {"name": "Boltzmann equation at a constant relaxation time, on HSE06's bands with spin–orbit coupling, as our own script fitted them to its levels and r²SCAN's", "program": "The DFT code and BoltzTraP2 26.3.1", "known_error": "In our only tests with gaps over 1 eV in r²SCAN, on three oxides and TiCoSb, whose gaps reach 2.2 eV, it fell short of all 14 measured coefficients, typically by a third."}, "notes": ["BoltzTraP2 interpolated the bands from 261 k-points that symmetry leaves distinct, and misses further points near the edges by about 1 meV.", "Each mass is that of one parabolic band with as many electrons and the same conductivity or Seebeck coefficient.", "The values without an axis are for grains of all orientations side by side.", "While one sign of carrier conducts, the coefficient depends on how the relaxation time changes with energy, and not on its length. The second set of values has scattering in proportion to the density of states, which in doped crystals missed measurements by more, nearly always falling short, and sometimes had the wrong sign.", "The highest power factor is sought among the dopings of 10¹⁷ to 10²¹ per cm³ that give the coefficient the carriers' own sign, and leave the Fermi level within 0.5 eV of the gap.", "Doping only moves the Fermi level in the static crystal's bands, which is crude at 10²¹ per cm³. Phonon drag and polarons are left out, and whether the crystal can be so doped or so heated isn't calculated.", "The remaining notes are on the crystal's structure and ground state.", "The gap in r²SCAN+rVV10 is typically 20 to 30% too narrow, by our tests."], "caution": "Some of these results are doubtful; see the notes after them.", "values": {"net_doping_per_cm3": [1e+18, 1e+19, 1e+20, 1e+21], "seebeck_coefficient_microvolt_per_K": {"300 K": [-425, -232, -78, null], "600 K": [-513, -316, -137, null], "900 K": [-565, -367, -180, null]}, "seebeck_coefficient_with_scattering_by_density_of_states_microvolt_per_K": {"300 K": [-378, -190, -54, null], "600 K": [-468, -273, -102, null], "900 K": [-518, -322, -139, null]}, "seebeck_coefficient_by_axis_microvolt_per_K": {"a": {"300 K": [-424, -231, -77, null], "600 K": [-512, -316, -136, null], "900 K": [-564, -366, -179, null]}, "b": {"300 K": [-426, -233, -78, null], "600 K": [-514, -318, -138, null], "900 K": [-566, -368, -181, null]}, "c": {"300 K": [-425, -232, -78, null], "600 K": [-513, -317, -137, null], "900 K": [-565, -368, -180, null]}}, "conductivity_over_relaxation_time_1e18_per_ohm_m_s": {"300 K": [0.05, 0.5, 4.9, null], "600 K": [0.05, 0.49, 4.9, null], "900 K": [0.049, 0.49, 4.8, null]}, "conductivity_over_relaxation_time_by_axis_1e18_per_ohm_m_s": {"a": {"300 K": [0.07, 0.7, 6.9, null], "600 K": [0.069, 0.69, 6.8, null], "900 K": [0.068, 0.68, 6.7, null]}, "b": {"300 K": [0.039, 0.39, 3.9, null], "600 K": [0.039, 0.39, 3.8, null], "900 K": [0.038, 0.38, 3.8, null]}, "c": {"300 K": [0.041, 0.41, 4.1, null], "600 K": [0.041, 0.41, 4.1, null], "900 K": [0.04, 0.4, 4.0, null]}}, "fermi_level_above_the_conduction_band_bottom_eV": {"300 K": [-0.06, 0.0, 0.13, null], "600 K": [-0.18, -0.05, 0.11, null], "900 K": [-0.32, -0.13, 0.09, null]}, "conductivity_mass_in_electron_masses": {"300 K": [0.56, 0.56, 0.57, null], "600 K": [0.57, 0.57, 0.58, null], "900 K": [0.58, 0.58, 0.58, null]}, "seebeck_mass_in_electron_masses": {"300 K": [0.59, 0.58, 0.58, null], "600 K": [0.58, 0.58, 0.58, null], "900 K": [0.58, 0.58, 0.58, null]}, "highest_power_factor_over_relaxation_time_1e10_W_per_m_K2_s": {"300 K": 3.3, "600 K": 9.2, "900 K": 16}, "doping_at_that_power_factor_per_cm3": {"300 K": 4e+19, "600 K": 1e+20, "900 K": 2e+20}, "seebeck_coefficient_at_that_power_factor_microvolt_per_K": {"300 K": -130, "600 K": -134, "900 K": -139}, "gap_of_these_bands_eV": 3.87}, "structure": {"cell": {"a": 6.742, "b": 4.363, "c": 5.079}, "sites": [["Hg", "2a", 0, 0, 0], ["N", "2e", 0.25, 0, 0.2395], ["H", "4k", 0.25, 0.1875, 0.3613], ["Cl", "2f", 0.25, 0.5, 0.7226]], "relaxed_in": "r²SCAN+rVV10", "starting_structure": "a calculated one from the Materials Project"}, "ground_state": {"method": "r²SCAN+rVV10", "program": "dft", "energy_above_hull_meV_per_atom": 124, "magnetic_order": "none"}, "notes_on_the_results": {"notes": ["The bands are r²SCAN's, corrected by a fit to HSE06's own levels at 48 k-points. Near the edges the fit misses a point that is left out of it by about 1 meV, on average.", "The bands have a gap of 3.87 eV, against a gap of 2.96 eV in r²SCAN with spin–orbit coupling.", "Within 0.3 eV of their bottom, the conduction bands have minima at Γ (one valley).", "A null Seebeck coefficient at one doping is where the Fermi level would lie over 0.5 eV beyond the gap, which wasn't calculated."]}, "run_times": {"this_property": ["r²SCAN single point, 2 runs (10 atoms): 8 s (72 k-points) and 14 s (240 k-points) on 4 vCPUs (Intel Xeon).", "r²SCAN single point with band energies, 2 runs (10 atoms, 72 k-points): 6 s (bands at 16 k-points) and 16 s (bands at 103 k-points) on 4 vCPUs.", "r²SCAN+SOC single point with band energies, 5 runs (10 atoms, 72 k-points): from 10 s (bands at 16 k-points) to 21 s (bands at 168 k-points) on 16 vCPUs (Intel Xeon), summing to 67 s.", "Gaussian-process model of a hybrid's correction to the bands, 3 runs: 2 s each on 4 vCPUs (AMD EPYC), summing to 6 s.", "HSE06+SOC single point with band energies, 2 runs (10 atoms, 54 k-points, light settings): 36 s (bands at 14 k-points) and 53 s (bands at 18 k-points) on 16 vCPUs (Intel Xeon).", "BoltzTraP2, band interpolation and Boltzmann transport (10 atoms, 6 bands, 261 irreducible k-points): 4 s on 4 vCPUs (AMD EPYC).", "BoltzTraP2, band interpolation and search for valleys (10 atoms, 6 bands, 261 irreducible k-points): 3 s on 4 vCPUs (AMD EPYC).", "Together these used 45 vCPU-minutes."]}}